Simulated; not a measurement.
{"formula": "Hg2SiF6", "space_group": "P-1", "property": "band gap", "method": {"name": "HSE06, without phonons or spin–orbit coupling, but for the values that name the coupling", "program": "dft"}, "notes": ["The change that spin–orbit coupling makes to the gap is from HSE06 made self-consistent with it.", "Coordinates of k are in the reciprocal axes of the conventional cell."], "structure": {"cell": {"a": 4.958, "b": 4.918, "c": 5.527, "alpha": 95.76, "beta": 89.12, "gamma": 106.65}, "sites": [["Hg", "2i", 0.4088, 0.6398, 0.3582], ["Si", "1a", 0, 0, 0], ["F", "2i", 0.1295, 0.8891, 0.7385], ["F", "2i", 0.1979, 0.3371, 0.9713], ["F", "2i", 0.2718, 0.9462, 0.1611]], "relaxed_in": "r²SCAN+rVV10", "starting_structure": "a guess, made by putting other elements into another crystal's structure, and relaxing or resizing it with learned potentials"}, "values": {"band_gap_eV": 4.1, "gap_type": "direct", "valence_top_at": "zone-boundary point k = (0.5, −0.5, 0.5)", "conduction_bottom_at": "zone-boundary point k = (0.5, −0.5, 0.5)", "least_direct_gap_eV": 4.1, "band_gap_with_spin_orbit_eV": 4.09, "least_direct_gap_with_spin_orbit_eV": 4.09}, "ground_state": {"method": "r²SCAN+rVV10", "program": "dft", "energy_above_hull_meV_per_atom": 0, "band_gap_eV": 3.34, "band_gap_with_spin_orbit_eV": 3.32, "magnetic_order": "none"}, "notes_on_the_results": {"notes": ["The conduction bands are as low at the zone-boundary point k = (0.5, −0.5, 0), to within 0.01 eV."], "on_the_method": {"known_error": "In our tests on ten ionic halides to which it gave 4 to 6 eV, HSE06 was 1.1 to 2.6 eV narrower than the measured band gap."}}, "run_times": {"this_property": ["HSE06 single point with band energies, 2 runs (9 atoms): 6 s (36 k-points, bands at 1 k-point) and 7 s (48 k-points, bands at 5 k-points) on 16 vCPUs (AMD EPYC).", "HSE06+SOC single point with band energies (9 atoms, 36 k-points, bands at 1 k-point): 32 s on 16 vCPUs (AMD EPYC).", "Together these used 12 vCPU-minutes."]}}